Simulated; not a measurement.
{"formula": "Hf4AlP", "space_group": "P4/mcc", "property": "Bader charges", "method": {"name": "r²SCAN, with Bader's analysis of the density", "program": "our DFT code", "known_error": "In our tests on over 100 crystals, our DFT code's and VASP's mean charges of an element differed by 0.01 e in the median, and by about 0.3 e at most, in perchlorates, where our DFT code's match a calculation with all the electrons."}, "notes": ["A Bader charge is not an oxidation state: in a salt it's usually smaller, and in an alloy it also counts how the atoms share the space.", "Our own script averages the atoms' charges, and gives any maximum of the density on a bond between two like atoms of a non-metal or metalloid to those atoms.", "Electrons between the atoms, as in an electride, count as an atom's unless the density has a maximum there.", "The values leave out spin–orbit coupling."], "values": {"mean_charges_e": {"Hf": 0.72, "Al": -1.19, "P": -1.68}, "mean_basin_volumes_Å3": {"Hf": 18.3, "Al": 20.1, "P": 19.6}}, "structure": {"cell": {"a": 6.553, "c": 5.263}, "sites": [["Hf", "8m", 0.1632, 0.3523, 0], ["Al", "2a", 0, 0, 0.25], ["P", "2c", 0.5, 0.5, 0.25]], "relaxed_in": "r²SCAN", "starting_structure": "a calculated one from the Alexandria database"}, "ground_state": {"method": "r²SCAN", "program": "our DFT code", "energy_above_hull_meV_per_atom": 28, "magnetic_order": "none"}, "run_times": {"this_property": ["Our DFT code, r²SCAN single point with Bader charges (12 atoms, 384 k-points): 84 s on 4 vCPUs (Intel Xeon)."]}}